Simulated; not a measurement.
{"formula": "Co2Ni", "space_group": "I4_1/amd", "property": "plasma frequency and Fermi velocity", "method": {"name": "r²SCAN", "program": "The DFT code and BoltzTraP2 26.3.1", "known_error": "In our tests on 28 metals, its plasma frequencies missed the measured ones by 13% in the median and were mostly too high, most of all in the magnets Fe and FeSn, at 1.7 and 2.6 times the measured."}, "notes": ["BoltzTraP2 interpolated the bands from 7165 irreducible k-points. The sums over the Fermi surface are at 300 K, without spin–orbit coupling. The plasma frequency is Drude's, unscreened. All electrons are taken to have one mean free path λ, which isn't calculated. Correlations that make electrons heavier are left out.", "These are the figures of the magnetic order that is given, and can change much with that order.", "The remaining notes are on the crystal's structure and ground state.", "r²SCAN puts the magnetic metals Cr, Fe and Co too low in energy beside many of their compounds, so one that has been made can seem unstable, most of all where that element is among its competing phases.", "r²SCAN can give a metal moments that are too large, or that the real one lacks, and can choose the wrong order."], "values": {"plasma_frequency_eV": 6.41, "rms_fermi_velocity_1e5_m_per_s": 4.82, "resistivity_times_mean_free_path_1e-16_ohm_m2": 8.12, "lowest_plasma_frequency_eV": 6.25, "highest_plasma_frequency_eV": 6.49, "resistivity_times_mean_free_path_along_best_axis_1e-16_ohm_m2": 7.58, "resistivity_times_mean_free_path_along_worst_axis_1e-16_ohm_m2": 9.48, "spin_polarisation_of_current_percent": 65}, "structure": {"origin_choice": 2, "cell": {"a": 3.526, "c": 20.575}, "sites": [["Co", "8e", 0, 0.25, 0.1245], ["Co", "8e", 0, 0.25, 0.2922], ["Ni", "8e", 0, 0.25, 0.791]], "relaxed_in": "r²SCAN", "starting_structure": "a calculated one from the Alexandria database"}, "ground_state": {"method": "r²SCAN", "program": "dft", "energy_above_hull_meV_per_atom": 17, "magnetic_order": "ferromagnetic"}, "notes_on_the_results": {"notes": ["The plasma frequency is 6.49 eV in the ab plane and 6.25 along c, with a root mean square of 6.41.", "The resistivity times λ is 7.58 × 10⁻¹⁶ Ω m² in the ab plane and 9.48 along c, with a harmonic mean of 8.12.", "The mean plasma frequency is 5.83 eV for the majority spin and 2.66 eV for the minority spin, which add in squares. In these sums the two spins have 0.13 and 0.59 states per eV and atom, with root-mean-square velocities of 10.2 and 2.22 × 10⁵ m/s. With one relaxation time, the current's spin polarisation is 65%, in favour of the majority spin."]}, "run_times": {"this_property": ["r²SCAN single point with band energies, 51 runs (12 atoms, 675 k-points, spin-polarised): from 13 s (bands at 298 k-points) to 64 s (bands at 250 k-points) on 16 vCPUs, summing to 25 min.", "BoltzTraP2, band interpolation and Boltzmann transport, 5 runs (12 atoms): from 42 s (32 bands, 72 irreducible k-points) to 1.8 min (33 bands, 2,640 irreducible k-points) on 4 vCPUs, summing to 5.3 min.", "BoltzTraP2, band interpolation and Boltzmann transport (12 atoms, 34 bands, 7,165 irreducible k-points): 4.8 min on 32 vCPUs (AMD EPYC).", "Together these used 9.5 vCPU-hours."]}}